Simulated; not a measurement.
{"formula": "TaNb6Ni6", "space_group": "R-3m", "property": "electric field gradients and quadrupole couplings", "method": {"name": "r²SCAN", "program": "our DFT code", "known_error": "In our tests on 74 crystals, none a known magnet or with a U, 83 quadrupole couplings lay typically 10% from the measured ones, but small ones can be far off, and in four salts with nearly degenerate d orbitals Fe's Mössbauer splittings were mostly 1.6 to 3 times too large."}, "notes": ["The gradients are for atoms at rest. Vzz is the tensor's principal value of largest size. A coupling is the size of eQVzz/h, for the isotope's tabulated quadrupole moment Q (Stone, IAEA, INDC(NDS)-0833, 2021). A site's number counts its element's sites in the structure's order.", "Spin–orbit coupling is left out, which can move the gradients at and beside Ta. In our tests it moved some heavy elements' by next to nothing, and Bi's in Bi₂Se₃ by over half.", "The gradient at Ni is less sure than the known error says. In our repeats of gradients over 0.3 × 10²¹ V/m² that passed our other checks, our DFT code's and VASP's sizes differed by over a quarter at 17 of 48 sites of Ni and 12 of 44 of Ir, against 4% of all others.", "The gradients are those of the magnetic state, whose order, uneven filling of the orbitals or slight distortion can give a site a gradient or an asymmetry that the structure's symmetry forbids. Where it makes a site's atoms differ, the largest is given. An NQR line leaves out the hyperfine field of that order, which would split it."], "caution": "Some of these results are doubtful; see the notes after them.", "structure": {"cell": {"a": 4.907, "c": 26.784}, "sites": [["Ta", "3a", 0, 0, 0], ["Nb", "6c", 0, 0, 0.1642], ["Nb", "6c", 0, 0, 0.3472], ["Nb", "6c", 0, 0, 0.4514], ["Ni", "18h", 0.1634, 0.8366, 0.7445]], "relaxed_in": "r²SCAN", "starting_structure": "a guess, made by putting other elements into another crystal's structure, and relaxing or resizing it with learned potentials"}, "values": {"sites": {"Ta": {"Vzz_1e21_V_per_m2": -13.4, "asymmetry": 0.0, "isotope": "181Ta", "quadrupole_coupling_size_MHz": 1023, "highest_NQR_line_MHz": 219}, "Nb1": {"Vzz_1e21_V_per_m2": -8.86, "asymmetry": 0.0, "Vzz_axis": "along c", "isotope": "93Nb", "quadrupole_coupling_size_MHz": 68.6, "highest_NQR_line_MHz": 11.4}, "Nb2": {"Vzz_1e21_V_per_m2": -1.59, "asymmetry": 0.0, "Vzz_axis": "along c (towards a neighbouring Nb)", "isotope": "93Nb", "quadrupole_coupling_size_MHz": 12.3, "highest_NQR_line_MHz": 2.04}, "Nb3": {"Vzz_1e21_V_per_m2": 6.42, "asymmetry": 0.0, "Vzz_axis": "along c (towards a neighbouring Nb)", "isotope": "93Nb", "quadrupole_coupling_size_MHz": 49.7, "highest_NQR_line_MHz": 8.28}, "Ni": {"Vzz_1e21_V_per_m2": -0.9, "asymmetry": 0.2, "isotope": "61Ni", "quadrupole_coupling_size_MHz": 3.51, "highest_NQR_line_MHz": 1.77}}}, "ground_state": {"method": "r²SCAN", "program": "our DFT code", "energy_above_hull_meV_per_atom": 0, "magnetic_order": "ferromagnetic", "kind_of_order_is_decided_in_this_method": false}, "notes_on_the_results": {"notes": ["By Löwdin's projections, Nb1's d orbitals hold 4.39 electrons, and dxy + dx²−y² − (dxz + dyz)/2 − dz² is +0.05, with z along the axis of Vzz; Nb2's d orbitals hold 4.43 electrons, and dxy + dx²−y² − (dxz + dyz)/2 − dz² is +0.05, with z along the axis of Vzz; Nb3's d orbitals hold 4.41 electrons, and dxy + dx²−y² − (dxz + dyz)/2 − dz² is −0.27, with z along the axis of Vzz. These counts move charge from anions to cations, so they compare only between sites with like neighbours, and to about 0.03 electron. A positive imbalance makes Vzz more positive, but uneven p orbitals, which aren't counted, often outweigh it.", "At Ta and Ni, a coarser mesh of k-points may change the gradient by up to a quarter, or by 0.04 × 10²¹ V/m² where it is small.", "The remaining notes are on the crystal's structure and ground state.", "The magnetic order is undecided, since the lowest states are too close to rank with confidence. DFT often gives a metal weak moments that the real one lacks, so this one's may not be real."]}, "run_times": {"this_property": ["Our DFT code, r²SCAN single point with electric field gradients, 2 runs (13 atoms, spin-polarised): 43 s (500 k-points) and 76 s (1,323 k-points) on 16 vCPUs (AMD EPYC).", "Our DFT code, r²SCAN single point (13 atoms, 512 k-points, spin-polarised): 54 s on 16 vCPUs (AMD EPYC).", "Together these used 46 vCPU-minutes."]}}